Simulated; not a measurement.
{"series": "Sharp joins with B2 OsSi(110)", "what_changes": "the other conductor, and with it the match of the lattices", "about": "These values are gathered from the members' own records, and the series may have further members that aren't given here. A pair of members is compared in the methods that have both. The methods disagree on it if two put it in opposite orders, each by more than any stated margin, and it's otherwise too close to tell if one is within that margin. Signs are counted likewise. A percentage is null where the mean size is within the margin. Agreement between methods doesn't show that they're right.", "quantities": [{"quantity": "the specific resistance at 300 K, in fΩ m²", "methods_and_checks": ["Landauer transmission at zero bias between perfect leads, by plane-wave DFT, with every method on one structure. The value is 1/G − (1/G₁ + 1/G₂)/2, where G₁ and G₂ are the ballistic conductances of the two leads alone. This method missed its lab check. On sharp joins of 27 pairs of elemental metals, the main method differed from the resistances measured in cold, mostly sputtered multilayers by a factor of 1.8 on average, with 16 too high, and several off by over threefold. A magnet counted by a quarter of the sum of its two spins' resistances. Without the 4 pairs that mix most in those samples the mean factor was 1.6. Where two pairs' measurements differ by over 75%, it ordered them rightly 83% of the time. Through a layer of h-BN it was many orders of magnitude under the one measurement, whose transferred sheet may not have been in clean contact. We found no usable measurement for a conducting liner, a residue or a compound's join."], "members": [{"member": "Cu(111)", "note": "18:8 cells of Cu:OsSi, with their closest rows 0° apart and strains of up to 1.5%. Other forms, in r²SCAN: 5.09 (0.00 J/m² higher).", "r²SCAN": 4.76, "PBEsol": 4.55, "LAK": 4.96, "PBEsol+SOC": 6.49}, {"member": "Mo(110)", "note": "11:6 cells of Mo:OsSi, with their closest rows 9° apart and strains of up to 1.4%.", "r²SCAN": 3.45, "PBEsol": 3.13, "LAK": 3.64, "PBEsol+SOC": 4.35}, {"member": "Ru(0001)", "note": "15:8 cells of Ru:OsSi, with their closest rows 0° apart and strains of up to 1.2%.", "r²SCAN": 4.12, "PBEsol": 3.73, "LAK": 4.39, "PBEsol+SOC": 4.59}], "agreement": {"margin": 0.02, "all methods": {"on_each_member's_sign": {"agree": 3, "disagree": 0}, "on_each_pair's_order": {"agree": 3, "disagree": 0}}, "PBEsol against r²SCAN": {"on_each_member's_sign": {"agree": 3, "disagree": 0}, "on_each_pair's_order": {"agree": 3, "disagree": 0}, "mean_difference": -0.307, "mean_absolute_difference_as_percent_of_the_mean_size": 7.5, "mean_absolute_difference_in_changes_between_members_as_percent_of_their_mean_size": 13.7}, "LAK against r²SCAN": {"on_each_member's_sign": {"agree": 3, "disagree": 0}, "on_each_pair's_order": {"agree": 3, "disagree": 0}, "mean_difference": 0.22, "mean_absolute_difference_as_percent_of_the_mean_size": 5.4, "mean_absolute_difference_in_changes_between_members_as_percent_of_their_mean_size": 6.1}, "PBEsol+SOC against r²SCAN": {"on_each_member's_sign": {"agree": 3, "disagree": 0}, "on_each_pair's_order": {"agree": 3, "disagree": 0}, "mean_difference": 1.03, "mean_absolute_difference_as_percent_of_the_mean_size": 25.1, "mean_absolute_difference_in_changes_between_members_as_percent_of_their_mean_size": 96.2}}}, {"quantity": "the work of adhesion (the least, where several interfaces were parted), in J/m²", "methods_and_checks": ["Plane-wave DFT, at 0 K, with the other methods as single points. Works of adhesion missed our lab check, on 12 similar pairs, nearly all with Cu. Clean cells at 0 K differed from the measurements, most of which were made hot, by 99% of their size on average (10 too high)."], "members": [{"member": "Cu(111)", "note": "18:8 cells of Cu:OsSi, with their closest rows 0° apart and strains of up to 1.5%.", "r²SCAN": 2.69, "PBEsol": 2.93, "RPBE": 2.06}, {"member": "Mo(110)", "note": "11:6 cells of Mo:OsSi, with their closest rows 9° apart and strains of up to 1.4%.", "r²SCAN": 4.11, "PBEsol": 4.38, "RPBE": 3.52}, {"member": "Ru(0001)", "note": "15:8 cells of Ru:OsSi, with their closest rows 0° apart and strains of up to 1.2%.", "r²SCAN": 4.26, "PBEsol": 4.61, "RPBE": 3.59}], "agreement": {"margin": 0.05, "all methods": {"on_each_member's_sign": {"agree": 3, "disagree": 0}, "on_each_pair's_order": {"agree": 3, "disagree": 0}}, "PBEsol against r²SCAN": {"on_each_member's_sign": {"agree": 3, "disagree": 0}, "on_each_pair's_order": {"agree": 3, "disagree": 0}, "mean_difference": 0.287, "mean_absolute_difference_as_percent_of_the_mean_size": 7.8, "mean_absolute_difference_in_changes_between_members_as_percent_of_their_mean_size": 7.0}, "RPBE against r²SCAN": {"on_each_member's_sign": {"agree": 3, "disagree": 0}, "on_each_pair's_order": {"agree": 3, "disagree": 0}, "mean_difference": -0.63, "mean_absolute_difference_as_percent_of_the_mean_size": 17.1, "mean_absolute_difference_in_changes_between_members_as_percent_of_their_mean_size": 5.1}}}]}